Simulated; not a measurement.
{"formula": "Au6InAl", "space_group": "C2/m", "property": "band gap", "method": {"name": "HSE06, without phonons or spin–orbit coupling", "program": "dft", "known_error": "In our tests HSE06 closed several narrow gaps, of up to 0.3 eV, and an optical one of 0.75 eV. A zero can also be false where the real crystal has a lower symmetry."}, "structure": {"cell": {"a": 7.267, "b": 7.162, "c": 6.49, "beta": 120.68}, "sites": [["Au", "4i", 0.2224, 0, 0.5269], ["Au", "8j", 0.1035, 0.2812, 0.7552], ["In", "2a", 0, 0, 0], ["Al", "2b", 0, 0.5, 0]], "relaxed_in": "r²SCAN", "starting_structure": "a calculated one from the Alexandria database"}, "values": {"band_gap_eV": 0.0, "band_gap_with_spin_orbit_eV": null}, "ground_state": {"method": "r²SCAN", "program": "dft", "energy_above_hull_meV_per_atom": 49, "band_gap_eV": 0.0, "band_gap_with_spin_orbit_eV": 0.0, "magnetic_order": "none"}, "notes_on_the_results": {"notes": ["HSE06 with spin–orbit coupling wasn't run, since so plain a metal would have no gap with it either."]}, "run_times": {"this_property": ["HSE06 single point with band energies (8 atoms, 112 k-points, bands at 10 k-points): 31 s on 16 vCPUs (AMD EPYC)."]}}